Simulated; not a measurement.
{"formula": "Y2Ni4Zn5", "space_group": "Fmmm", "property": "electric field gradients and quadrupole couplings", "method": {"name": "r²SCAN", "program": "our DFT code", "known_error": "In our tests on 74 crystals, 83 quadrupole couplings of various elements lay typically 10% from the measured ones, and within 25% four times in five, though small ones can be far off."}, "notes": ["The gradients are for atoms at rest. Vzz is the tensor's principal value of largest size. A coupling is the size of eQVzz/h, for the isotope's tabulated quadrupole moment Q (Stone, IAEA, INDC(NDS)-0833, 2021). A site's number counts its element's sites in the structure's order.", "The gradient at Ni is less sure than the known error says. In our repeats of gradients over 0.3 × 10²¹ V/m² that passed our other checks, our DFT code's and VASP's sizes differed by over a quarter at 17 of 48 sites of Ni and 12 of 44 of Ir, against 4% of all others."], "caution": "Some of these results are doubtful; see the notes after them.", "values": {"sites": {"Y": {"Vzz_1e21_V_per_m2": 11.5, "asymmetry": 0.0}, "Ni": {"Vzz_1e21_V_per_m2": 2.13, "asymmetry": 0.59, "isotope": "61Ni", "quadrupole_coupling_size_MHz": 8.36, "highest_NQR_line_MHz": 4.41}, "Zn1": {"Vzz_1e21_V_per_m2": 7.85, "asymmetry": 0.55, "Vzz_axis": "along a", "isotope": "67Zn", "quadrupole_coupling_size_MHz": 23.2, "highest_NQR_line_MHz": 6.6}, "Zn2": {"Vzz_1e21_V_per_m2": 6.81, "asymmetry": 0.35, "Vzz_axis": "at 89° to its shortest bond (to Ni)", "isotope": "67Zn", "quadrupole_coupling_size_MHz": 20.1, "highest_NQR_line_MHz": 5.89}, "Zn3": {"Vzz_1e21_V_per_m2": 5.79, "asymmetry": 0.7, "Vzz_axis": "along b", "isotope": "67Zn", "quadrupole_coupling_size_MHz": 17.1, "highest_NQR_line_MHz": 4.75}}}, "structure": {"cell": {"a": 5.099, "b": 8.77, "c": 15.434}, "sites": [["Y", "8i", 0, 0, 0.3582], ["Ni", "16m", 0, 0.158, 0.1279], ["Zn", "4a", 0, 0, 0], ["Zn", "8e", 0.25, 0.25, 0], ["Zn", "8f", 0.25, 0.25, 0.25]], "relaxed_in": "r²SCAN", "starting_structure": "a calculated one from the Alexandria database"}, "ground_state": {"method": "r²SCAN", "program": "our DFT code", "energy_above_hull_meV_per_atom": 66, "magnetic_order": "none"}, "notes_on_the_results": {"notes": ["At Y and Ni, a coarser mesh of k-points may change the gradient by up to a quarter, or by 0.04 × 10²¹ V/m² where it is small."]}, "run_times": {"this_property": ["Our DFT code, r²SCAN single point with electric field gradients, 2 runs (11 atoms): 20 s (1,080 k-points) and 20 s (600 k-points) on 16 vCPUs (Intel Xeon)."]}}